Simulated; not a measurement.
{"formula": "CoP", "space_group": "Pnma", "property": "the elastic constants, and the bulk, shear and Young's moduli, in a hybrid", "method": {"name": "small strains in a hybrid, starting from the crystal as relaxed in HSEsol", "program": "dft", "run_in": "HSEsol", "in_general": "The crystal is strained slightly along each independent direction, in the hybrid that relaxed it and its own magnetic order. Each cell's atoms are relaxed on a coarse k-mesh, and r²SCAN's change of stress on a fine one corrects for that, except in a magnetic or correlated insulator, or where a strain nearly closes r²SCAN's gap. The moduli are Hill's means at 0 K. The DFT code relaxes the crystal and each strained cell's atoms, and gives the stresses. Our own scripts combine them and fit the constants.", "caveats": ["Those differ slightly, which adds to the error of any difference between the runs, and can by itself fail a check."]}, "caution": "Some of these results are doubtful; see the notes after them.", "values": {"bulk_modulus_in_GPa": 225, "shear_modulus_in_GPa": 134, "Young's_modulus_in_GPa": 335}, "structure": {"cell": {"a": 4.981, "b": 3.189, "c": 5.446}, "sites": [["Co", "4c", -0.0014, 0.25, 0.2002], ["P", "4c", 0.1886, 0.25, 0.5796]], "relaxed_in": "HSEsol", "starting_structure": "a measured one from the Crystallography Open Database"}, "notes_on_the_results": {"notes": ["The DFT code strained the relaxed crystal in HSEsol. Its largest moment is 0.38 μB. Its stresses are corrected for a coarse k-mesh by runs of r²SCAN. r²SCAN has next to no gap there, so a second coarse mesh checks that correction. HSE06 is poor for d metals. In a magnetic alloy or element, HSEsol has several states of the d orbitals, and one of lower symmetry may lie below this one. In our tests in HSE06 one did in four of eight such metals, by 0.04 to 0.21 eV per atom.", "Elastic constants in GPa (atoms relaxed under strains of about 2%, x along a and y in the plane of a and b): C₁₁ = 439, C₁₂ = 136, C₁₃ = 107, C₂₂ = 378, C₂₃ = 177, C₃₃ = 370, C₄₄ = 123, C₅₅ = 165, C₆₆ = 137.", "A polycrystal, by Hill's mean: bulk modulus 225 GPa, shear modulus 134 GPa, Young's modulus 335 GPa, Poisson's ratio 0.25.", "With 250 k-points on the coarse mesh in place of 160, the bulk and shear moduli are 226 and 133 GPa, and single strains' stiffnesses move by up to 6%.", "Held at HSEsol's lattice and not its own, and with its atoms relaxed, r²SCAN gives a bulk modulus of 232 GPa and a shear modulus of 127 GPa."], "on_the_method": {"caveats": ["The DFT code strained the relaxed crystal in HSEsol. Its largest moment is 0.38 μB. Its stresses are corrected for a coarse k-mesh by runs of r²SCAN.", "With 250 k-points on the coarse mesh in place of 160, the bulk and shear moduli are 226 and 133 GPa, and single strains' stiffnesses move by up to 6%.", "r²SCAN has next to no gap there, so a second coarse mesh checks that correction. HSE06 is poor for d metals. In a magnetic alloy or element, HSEsol has several states of the d orbitals, and one of lower symmetry may lie below this one. In our tests in HSE06 one did in four of eight such metals, by 0.04 to 0.21 eV per atom."]}}, "run_times": {"this_calculation": ["r²SCAN relaxation in a fixed cell for the elastic constants, 10 runs (8 atoms, 3,822 k-points, spin-polarised): from 2.8 min (6 steps) to 14 min (7 steps) on 16 vCPUs, summing to 71 min.", "HSEsol relaxation in a fixed cell for the elastic constants, 7 runs (8 atoms, 160 k-points, spin-polarised): from 3.8 min (3 steps) to 13 min (6 steps) on 16 vCPUs, summing to 53 min.", "r²SCAN single point for the elastic constants, 26 runs (8 atoms, spin-polarised): from 9 s (160 k-points) to 22 s (250 k-points) on 4 vCPUs (AMD EPYC), summing to 6.2 min.", "r²SCAN single point for the elastic constants, 11 runs (8 atoms, 3,822 k-points, spin-polarised): 62 s to 3.9 min each on 16 vCPUs, summing to 21 min.", "HSEsol single point for the elastic constants, 6 runs (8 atoms, 250 k-points, spin-polarised): 5.0 to 8.9 min each on 16 vCPUs, summing to 38 min.", "Together these used 49 vCPU-hours."]}}